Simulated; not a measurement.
{"formula": "CeIrAlH2", "space_group": "P6_3/mmc", "property": "optical response and colour of a metal", "method": {"name": "r²SCAN", "program": "dft", "known_error": "In our tests on 21 metals, its reflectance near 633 nm missed the measured one by 4 percentage points in the median, but by 19 to 28 in copper, TiN and AuAl₂, and in an earlier test by 38 in VN."}, "notes": ["The spectrum is that of independent particles, without local fields or spin–orbit coupling. The free electrons' damping isn't calculated, but taken as 0.1 eV. The transitions between bands are smeared by 0.1 eV, and their lifetimes, which would smooth peaks and dips, are left out.", "A reflectance is a flat surface's at normal incidence, and the colour is that of its mirror reflection in daylight. They and ε are means over polarisations. The film is free-standing and has that mean ε, and the sunlight is AM1.5G. The sphere is far smaller than the wavelength, and a value for a range is a mean over photon energy. The dip is the lowest clear local minimum from 390 to 750 nm, and its place is only rough.", "The lowest plasmon is taken as the first energy at which ε₁ rises through zero with an ε₂ under 2, or under 5 if that zero is sharp. The strongest peak of energy loss can lie far higher. Over 8 eV ε₁ often grazes zero, so the plasmon can be many eV wide, and another zero could have counted. Its energy hasn't been tested against measurement.", "The remaining notes are on the crystal's structure and ground state.", "r²SCAN leaves the 4f electron of trivalent Ce at the Fermi level, which can make an insulator a metal. A partly filled 4f shell has several states in r²SCAN, and a calculation can end in one that is up to 0.1 eV per atom above the lowest.", "r²SCAN can give a metal moments that are too large, or that the real one lacks, and can choose the wrong order."], "caution": "Some of these results are doubtful; see the notes after them.", "structure": {"cell": {"a": 4.392, "c": 8.348}, "sites": [["Ce", "2a", 0, 0, 0], ["Ir", "2c", "1/3", "2/3", 0.25], ["Al", "2d", "1/3", "2/3", 0.75], ["H", "4f", "1/3", "2/3", 0.0484]], "relaxed_in": "r²SCAN", "starting_structure": "a calculated one from the Open Quantum Materials Database"}, "values": {"unscreened_plasma_energy_of_free_electrons_eV": 2.94, "least_unscreened_plasma_energy_over_polarisations_eV": 2.55, "polarisation_of_plasmon_and_onset": "across c", "lowest_plasmon_eV": 15.26, "interband_onset_eV": null, "reflectance_percent": {"450 nm": 26, "550 nm": 39, "633 nm": 46, "650 nm": 46}, "permittivity_at_633_nm": {"ε1": -0.37, "ε2": 10}, "dip_in_reflectance": {"wavelength_nm": 460, "reflectance_percent": 26}, "interband_ε2": {"0.5 eV": 48, "0.75 eV": 27, "1 eV": 19, "1.25 eV": 15, "1.5 eV": 13, "2 eV": 9.9, "3 eV": 6.8, "5 eV": 7.5}, "plasmonic_quality_−ε1/ε2_at_633_nm": 0.04, "colour_CIELAB": {"L*": 68, "a*": 4, "b*": 16, "C*": 17}, "sunlight_absorbed_by_an_opaque_piece_percent": 53, "daylight_through_a_10_nm_film_percent": 49, "width_of_hyperbolic_range_eV": 0.0, "absorption_of_a_small_sphere_in_water_um2_per_um3": {"400 to 700 nm": 20, "700 to 1350 nm": 8.7}, "mean_interband_ε2_from_800_to_2500_nm": 22}, "ground_state": {"method": "r²SCAN", "program": "dft", "energy_above_hull_meV_per_atom": 76, "magnetic_order": "antiferromagnetic", "kind_of_order_is_decided_in_this_method": false}, "notes_on_the_results": {"notes": ["The free electrons' plasma energy is 2.94 eV (3.1 across c and 2.6 along c). The plasmon is given for light polarised across c, where the crystal conducts best. That polarisation's ε₁ first rises through zero at 2.45 eV, but with an ε₂ of 5.7 that is too damped to count as a plasmon. The lowest zero that is sharp, or has little loss, is the plasmon at 15.26 eV.", "Up to 8 eV, the mean ε₂ of the transitions between bands has local peaks of 9.2 at 4.1 eV and 9.5 at 6.0 eV. For light polarised across c, the ε₂ of the transitions between bands is already over 1 at 0.3 eV, the lowest energy that is looked at, so no onset is given. A clear window, in which it stays under 1 just above the plasmon, is looked for only where the plasmon lies under 5 eV.", "At 633 nm, by axis, ε is −3.2 + 11i across c and 5.3 + 9.4i along c. Depending on the polarisation, it reflects 51% across c and 35% along c, a contrast of 17 points by the unrounded values.", "Between 0.5 and 5 eV, a small sphere of it in water absorbs with its most prominent peak at 2.36 eV, where its cross-section for each volume is 28 μm² per μm³ and ε is −0.98 + 6.2i for the polarisation that absorbs most. By 5 eV that cross-section has risen further, to 36. The sphere's plasmon needs ε₁ near −3.5 and a small ε₂.", "From 0.70 eV to 2.45 eV, ε₁ is negative for one polarisation and positive for another, and that is the widest of several such stretches. But to count as hyperbolic it has to be larger in size than ε₂ in both, and no such range is 0.05 eV wide. Within that stretch it comes nearest at 2.12 eV, where ε is −2.8 + 8.8i across c and 4.5 + 8.4i along c.", "These are the figures of the magnetic order that is given, and can change much with that order. The plasma energy and colour can be far off if the moments are false. Correlation, which makes the electrons of a narrow f band heavier, is left out, so the real plasma energies are probably lower. Its magnetic order, with its orbitals, has less symmetry than the structure, and so adds to any difference between polarisations. Domains, or warmth, would average that part out. r²SCAN misplaces the f levels of Ce, so the transitions from or to them are unreliable.", "The remaining notes are on the crystal's structure and ground state.", "The magnetic order is undecided, since the states that were compared may fill their orbitals differently."]}, "run_times": {"this_property": ["r²SCAN single point with independent-particle optics (20 atoms, 320 k-points, 155 empty bands, spin-polarised): 78 min on 16 vCPUs (AMD EPYC)."]}}